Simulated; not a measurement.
{"formula": "Ca2Au3Sn", "space_group": "Pmm2", "property": "Mössbauer parameters", "of": {"nucleus": "119Sn"}, "method": {"name": "r²SCAN", "program": "dft", "known_error": "In our tests its isomer shifts missed 27 measured ones by 0.12 mm/s on average, and its splittings were typically a quarter off, and too large for tin(II)."}, "notes": ["The parameters are for atoms at rest. Velocities are for the γ ray of 23.87 keV. The splitting has the sign of eQVzz, for the excited level's tabulated quadrupole moment Q of −132 mb (Stone, IAEA, INDC(NDS)-0833, 2021).", "The isomer shift is against CaSnO₃ or SnO₂, from the density at the nucleus by a straight line that is fitted to the measured shifts of 27 sites. How well it ranks similar crystals hasn't been tested.", "Spin–orbit coupling is left out, which can move the gradients at and beside Au and Sn. In our tests it moved some heavy elements' by next to nothing, and Bi's in Bi₂Se₃ by over half."], "structure": {"cell": {"a": 3.58, "b": 4.762, "c": 8.194}, "sites": [["Ca", "1a", 0, 0, 0], ["Ca", "1b", 0, 0.5, 0.4515], ["Au", "1c", 0.5, 0, 0.3123], ["Au", "1c", 0.5, 0, 0.6493], ["Au", "1d", 0.5, 0.5, 0.1353], ["Sn", "1d", 0.5, 0.5, 0.8003]], "relaxed_in": "r²SCAN", "starting_structure": "a guess, made by putting other elements into a known structure and scaling its cell"}, "values": {"sites": {"Sn": {"isomer_shift_mm_per_s": 1.93, "quadrupole_splitting_mm_per_s": -1.63, "Vzz_1e21_V_per_m2": 19.4, "asymmetry": 0.26, "Vzz_axis": "along a"}}}, "ground_state": {"method": "r²SCAN", "program": "dft", "energy_above_hull_meV_per_atom": 29, "magnetic_order": "none"}, "notes_on_the_results": {"notes": ["By Löwdin's projections, Sn's valence shell holds 1.52 s and 3.20 p electrons, of which the p orbital along the axis of Vzz holds 0.90 electrons, and the two across it 1.15 each on average. These counts move charge from anions to cations, so they compare only between sites with like neighbours, and to about 0.03 electron. In our tests such counts followed large changes of a gradient, but not always those of about 10%. In a few test crystals an s electron was worth about +3.6 mm/s of shift, and a p electron −0.4."]}, "run_times": {"this_property": ["r²SCAN single point with electric field gradients (6 atoms, 2,688 k-points): 28 s on 16 vCPUs (AMD EPYC).", "r²SCAN single point with electric field gradients (6 atoms, 1,300 k-points): 53 s on 4 vCPUs (AMD EPYC).", "r²SCAN single point (6 atoms, 630 k-points): 49 s on 4 vCPUs (AMD EPYC).", "Together these used 14 vCPU-minutes."]}}